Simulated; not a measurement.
{"formula": "NiPt4Zn3", "space_group": "I4/mmm", "property": "relaxed structure and formation energy", "method": {"name": "r²SCAN", "program": "our DFT code", "known_error": "On magnetic metals in our tests, it missed measured formation enthalpies by 0.08 eV per atom and volumes by 2% on average. Its competing phases and elements may have used one too. Put on one zero, their energies agreed within 0.13 meV per atom in nine of ten, but about one magnetic run in fifty ended in another state."}, "notes": ["A learned potential took the relaxation's first steps, and DFT finished it. No distortion of lower symmetry was looked for, except any that an order of spins or orbitals brings, so the crystal may be unstable against one.", "The values with spin–orbit coupling rest on a further run, with no atom moved and the spins started along c. All the others leave it out. In our tests on six compounds, our DFT code and VASP differed by 0.01 eV per atom on average in the coupling's effect on the formation energy.", "The hull is built from a list of measured and predicted phases of these elements, in the same method. Most of those were relaxed by a learned potential and then loosely by DFT, which in a few left the potential's cell as it was.", "In our tests the cohesive energies of 22 transition metals missed by 0.4 eV per atom on average, and a compound carries its elements' errors in proportion.", "The states at the Fermi level are averaged over about 0.1 eV.", "A label such as Zn1 counts that element's sites, in the structure's order.", "The formation energy is relative to ferromagnetic fcc Ni, fcc Pt and hcp Zn.", "Our list of phases has no other structure of this formula, so none was compared.", "r²SCAN can give a metal moments that are too large, or that the real one lacks, and can choose the wrong order."], "caution": "Some of these results are doubtful; see the notes after them.", "structure": {"cell": {"a": 3.992, "c": 13.947}, "sites": [["Ni", "2a", 0, 0, 0], ["Pt", "8g", 0, 0.5, 0.1237], ["Zn", "2b", 0, 0, 0.5], ["Zn", "4e", 0, 0, 0.2504]], "relaxed_in": "r²SCAN", "before_relaxation": {"source": "a calculated one from the Alexandria database", "space_group": "I4/mmm", "cell": {"a": 4.038, "c": 14.072}, "sites": [["Ni", "2a", 0, 0, 0], ["Pt", "8g", 0, 0.5, 0.1237], ["Zn", "2b", 0, 0, 0.5], ["Zn", "4e", 0, 0, 0.2503]]}}, "values": {"formation_energy_eV_per_atom": -0.503, "energy_above_hull_meV_per_atom": 4, "cohesive_energy_eV_per_atom": 4.48, "band_gap_eV": 0.0, "states_at_fermi_level_per_eV_per_atom": 0.32, "unenhanced_sommerfeld_coefficient_mJ_per_K2_per_mol_of_atoms": 0.76, "density_g_per_cm3": 15.47, "volume_Å3_per_atom": 13.89, "magnetic_order": "antiferromagnetic", "kind_of_order_is_decided_in_this_method": false, "net_moment_μB_per_formula_unit": 0.0, "formation_energy_with_spin_orbit_eV_per_atom": -0.476, "band_gap_with_spin_orbit_eV": 0.0, "states_at_fermi_level_with_spin_orbit_per_eV_per_atom": 0.34, "dimensions_of_bonding": 3, "is_polar": false, "nearest_neighbours_Å": {"Ni–Pt": 2.64, "Pt–Zn": 2.64}, "neighbours": {"Ni": "8 Pt at 2.64 Å and 4 Zn at 2.82 Å [cuboctahedron]", "Pt": "2 Ni at 2.64 Å, 6 Zn (2 at 2.64, 2 at 2.66 and 2 at 2.67 Å) and 4 Pt at 2.82 Å [cuboctahedron]", "Zn1": "8 Pt at 2.64 Å and 4 Ni at 2.82 Å [cuboctahedron]", "Zn2": "8 Pt (4 at 2.66 and 4 at 2.67 Å) and 4 Zn at 2.82 Å [cuboctahedron]"}, "shortest_distances_of_other_pairs_Å": {"Ni–Ni": 3.99}, "lowest_mixture_of_other_formulas": [{"formula": "PtZn", "space_group": "P4/mmm", "share_of_atoms": 0.75, "formation_energy_eV_per_atom": -0.632, "structure_is_from": "the Materials Project"}, {"formula": "NiPt", "space_group": "P4/mmm", "share_of_atoms": 0.25, "formation_energy_eV_per_atom": -0.132, "structure_is_from": "the Materials Project"}], "energy_above_that_mixture_meV_per_atom": 4}, "notes_on_the_results": {"notes": ["The relaxed crystal is itself among the listed phases, one from Alexandria.", "The magnetic order is undecided, since the lowest states are too close to rank with confidence."]}, "run_times": {"relaxation_and_ground_state": ["The learned potential PET-OMat, first guess at the structure, which DFT may not use (8 atoms): 13 s on 4 vCPUs (AMD EPYC).", "Our DFT code, r²SCAN single point, 7 runs: from 6 s (8 atoms, 400 k-points, light settings) to 46 s (32 atoms, 98 k-points, spin-polarised, light settings) on 4 vCPUs, summing to 2.3 min.", "Our DFT code, r²SCAN single point, 3 runs (16 atoms, spin-polarised): from 17 s (200 k-points, light settings) to 48 s (288 k-points, light settings) on 16 vCPUs, summing to 89 s.", "Our DFT code, r²SCAN single point (8 atoms, 576 k-points, spin-polarised, light settings): 3 s on one H100 GPU.", "Our DFT code, r²SCAN relaxation (8 atoms, 400 k-points, spin-polarised, 4 steps): 30 s on 4 vCPUs (AMD EPYC).", "Our DFT code, r²SCAN relaxation, 2 runs (spin-polarised, 4 steps): 9 s (8 atoms, 800 k-points) and 38 s (16 atoms, 400 k-points) on 16 vCPUs (AMD EPYC).", "Our DFT code, r²SCAN single point with band energies (16 atoms, 400 k-points, bands at 190 k-points, spin-polarised): 40 s on 16 vCPUs (AMD EPYC).", "Our DFT code, r²SCAN single point with density of states (16 atoms, 90 k-points, 720-point k-mesh for the density of states, spin-polarised): 29 s on 16 vCPUs (AMD EPYC).", "Our DFT code, r²SCAN+SOC single point with density of states (16 atoms, 90 k-points, 720-point k-mesh for the density of states): 7.7 min on 16 vCPUs (AMD EPYC).", "Together these used 3.2 vCPU-hours and 3 s of an H100."]}}